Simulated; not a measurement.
{"formula": "MgInBi", "space_group": "Pnma", "property": "optical response and colour of a metal", "method": {"name": "r²SCAN+rVV10", "program": "dft", "known_error": "In our tests on 21 metals, its reflectance near 633 nm missed the measured one by 4 percentage points in the median, but by 19 to 28 in copper, TiN and AuAl₂, and in an earlier test by 38 in VN."}, "notes": ["The spectrum is that of independent particles, without local fields or spin–orbit coupling. The free electrons' damping isn't calculated, but taken as 0.1 eV. The transitions between bands are smeared by 0.1 eV, and their lifetimes, which would smooth peaks and dips, are left out.", "A reflectance is a flat surface's at normal incidence, and the colour is that of its mirror reflection in daylight. They and ε are means over polarisations. The film is free-standing and has that mean ε, and the sunlight is AM1.5G. The sphere is far smaller than the wavelength, and a value for a range is a mean over photon energy. The dip is the lowest clear local minimum from 390 to 750 nm, and its place is only rough.", "The lowest plasmon is taken as the first energy at which ε₁ rises through zero with an ε₂ under 2, or under 5 if that zero is sharp. The strongest peak of energy loss can lie far higher. Over 8 eV ε₁ often grazes zero, so the plasmon can be many eV wide, and another zero could have counted. Its energy hasn't been tested against measurement."], "structure": {"cell": {"a": 8.158, "b": 4.921, "c": 8.38}, "sites": [["Mg", "4c", 0.1252, 0.25, 0.0688], ["In", "4c", 0.0084, 0.25, 0.6943], ["Bi", "4c", 0.2504, 0.25, 0.403]], "relaxed_in": "r²SCAN+rVV10", "starting_structure": "a calculated one from the Alexandria database"}, "values": {"unscreened_plasma_energy_of_free_electrons_eV": 3.38, "least_unscreened_plasma_energy_over_polarisations_eV": 3.02, "polarisation_of_plasmon_and_onset": "along a", "lowest_plasmon_eV": 11.83, "interband_onset_eV": null, "reflectance_percent": {"450 nm": 59, "550 nm": 62, "633 nm": 63, "650 nm": 63}, "permittivity_at_633_nm": {"ε1": -4.7, "ε2": 27}, "dip_in_reflectance": {"wavelength_nm": 480, "reflectance_percent": 56}, "interband_ε2": {"0.5 eV": 19, "0.75 eV": 22, "1 eV": 61, "1.25 eV": 55, "1.5 eV": 45, "2 eV": 27, "3 eV": 22, "5 eV": 3.9}, "plasmonic_quality_−ε1/ε2_at_633_nm": 0.17, "colour_CIELAB": {"L*": 82, "a*": 2, "b*": 2, "C*": 2}, "sunlight_absorbed_by_an_opaque_piece_percent": 36, "daylight_through_a_10_nm_film_percent": 17, "width_of_hyperbolic_range_eV": 0.0, "absorption_of_a_small_sphere_in_water_um2_per_um3": {"400 to 700 nm": 11, "700 to 1350 nm": 2.9}, "mean_interband_ε2_from_800_to_2500_nm": 42}, "ground_state": {"method": "r²SCAN+rVV10", "program": "dft", "energy_above_hull_meV_per_atom": 59, "magnetic_order": "none"}, "notes_on_the_results": {"notes": ["The free electrons' plasma energy is 3.38 eV (3.7 along a, 3.4 along b and 3.0 along c). The plasmon is given for light polarised along a, where the crystal conducts best. That polarisation's ε₁ first rises through zero at 0.57 eV, but with an ε₂ of 20 that is too damped to count as a plasmon. The lowest zero that is sharp, or has little loss, is the plasmon at 11.83 eV.", "Up to 8 eV, the mean ε₂ of the transitions between bands has a local peak of 64 at 1.1 eV. For light polarised along a, the ε₂ of the transitions between bands is already over 1 at 0.3 eV, the lowest energy that is looked at, so no onset is given. A clear window, in which it stays under 1 just above the plasmon, is looked for only where the plasmon lies under 5 eV.", "At 633 nm, by axis, ε is 4.5 + 30i along a, −11 + 27i along b and −7.6 + 25i along c. Depending on the polarisation, it reflects 58% along a, 67% along b and 63% along c, a contrast of 9 points.", "The absorption of a small sphere of it in water has no strong, clear peak between 0.5 and 5 eV, but rises to 87 μm² per μm³ by 5 eV. The sphere's plasmon needs ε₁ near −3.5 and a small ε₂.", "From 1.22 eV to 1.71 eV, ε₁ is negative for one polarisation and positive for another, and that is the widest of several such stretches. But to count as hyperbolic it has to be larger in size than ε₂ in both, and no such range is 0.05 eV wide. Within that stretch it comes nearest at 1.40 eV, where ε is 10 + 39i along a, −16 + 57i along b and 5.0 + 49i along c."]}, "run_times": {"this_property": ["r²SCAN+rVV10 single point with independent-particle optics (12 atoms, 180 k-points, 45-point k-mesh for the optics, 170 bands, k·p interpolation between the k-points): 39 s on 16 vCPUs (AMD EPYC)."]}}